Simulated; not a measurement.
{"film": "amorphous Ga–Zn oxide (Ga:Zn = 5:1)", "defect": "one added H", "series": "Added H atoms in amorphous Ga–Zn oxide (Ga:Zn = 5:1), from site to site", "method": "Plane-wave PAW DFT in our DFT code, at the one k-point (¼, ¼, ¼) and at the film's own fixed lattice. r²SCAN found the structures, with the middle of a smooth cutoff at 330 eV in the searches and then at 540 eV. HSE06, DD-PBE0 and HISS are single points at those structures, at 510 eV. DD-PBE0 has 1/ε∞ = 0.309 of exact exchange, by the film's calculated ε∞, and HISS is a double range-separated hybrid. An even number of electrons was relaxed without spin, and then tested for a lower magnetic state in r²SCAN, but in the hybrids only at saddles with a narrow gap. \"HSE06, relaxed\" is no single point, but has each structure converged again in HSE06. At each charge DFT relaxed starting structures about the site, and for a full shell that stayed there a learned potential proposed more. The lowest form at the site was taken, which needn't be the lowest in the cell. Where hops were searched, it then settled, step by step, into any lower minimum that it reaches with its electrons kept, either over less than 0.2 eV or, if that minimum is no hop away, by a way no higher than its lowest hop. Values are for the settled form unless they say otherwise. H was searched throughout one sphere, of radius 3.5 Å about an O, so its forms lie at different places. At +1 it's a hydroxyl. At −1 it was searched as H⁻ on metal, and separately as a hydroxyl beside two electrons that metals trap within 4.2 Å of the H, and a level takes the lower of those in each method unless it says otherwise. That second search mostly began by drawing two metals together as the O between them made way. It had no learned potential, hops or settling, so how fast its form arises is unknown, and charge 0 wasn't started from it. A formation energy has the Fermi level at the conduction edge, counts O from ½O₂ and H from ½H₂ at rest, and has Kumagai and Oba's correction for a charge's images. A level (q/q′) is the Fermi level at which those charges tie. Levels are counted from the same method's conduction edge in the perfect cell, with its atoms at rest, so a negative one is in the gap and a positive one in the band. That edge is at Γ, from a 2×2×2 mesh. Electrons that spread over more than a quarter of the atoms are the band's, and give no value. Atoms' shares and charges, lengths and harmonic wavenumbers are r²SCAN's. A free energy adds the ideal gas and three modes for each atom that comes or goes, and no other change in the film's vibrations or edges. To see whether the glass itself had relaxed, each full shell's form was undone, with any missing O put back in the best of up to 25 holes. A form one hop away wasn't, and may include such a gain. It's the end of one of the lowest few hops, and others may end lower. In, Ga and Zn count as bonded to O within 2.65, 2.35 and 2.5 Å, and to H within 2.45, 2.2 and 2.25. A bond to O is broken or made if it passes that by 0.15 Å on both sides. Coordinates are in Å from the O, the vacant site, the H or the middle of two H.", "film's_making": "The film is modelled by 8 cubic, periodic and stoichiometric cells of 174 atoms, with no surface and no hydrogen of their own. A learned potential cooled each from a melt, at 10 K/ps from 1,900 to 700 K, at no pressure. r²SCAN relaxed the cells to zero pressure, though a cube keeps a shear stress of about 1 GPa, and aged them: it put a vacancy (neutral, and +2) or a proton at each O, or a hydride beside each metal atom, relaxed, undid that and relaxed again, and kept any form that was over 0.04 eV lower with no O–O or metal–metal bond. A wider search can still find lower ones. A sputtered or ALD film isn't made so, and its structure may differ.", "known_errors": "At 34 sites r²SCAN's search was repeated with twice the effort and another seed. Of their 60 forms, 49 kept their energy within 0.05 eV. Seven came out lower, by up to 0.4 eV (about 30% of r²SCAN's gap), and four higher, by up to 0.75. Forms in five compositions were relaxed again in cells eight times as large, in r²SCAN at the lower cutoff and with no new search. Some bare vacancies then gave their electrons to the band, and fell by 0.4 to 1.5 eV (30% of r²SCAN's gap or more), so the small cell can hold forms that a film wouldn't. They were all three neutral ones whose filled level lay within 0.3 eV of the conduction edge, three of 13 from there to 0.7, and seven of nine at +1 within 0.6, but none of 13 deeper forms. With electrons kept at the defect, 39 levels moved by 0.05 eV (root mean square; 4% of that gap), and 81 formation energies by 0.06, but 20 others, in which more than five atoms move over 0.5 Å, by 0.18 (15%). At the same structures, 16 r²SCAN levels differed in VASP by 0.04 eV, and 40 formation energies by 0.07 (root mean squares; 3 and 5% of the gap). From each method's conduction edge, 29 levels lay on average 0.57 eV higher in r²SCAN than in the RPA with G₀W₀'s edge, and 0.40 higher in HSE06 (19 and 14% of G₀W₀'s gap). DD-PBE0's and HISS's differed from the RPA's by 2 and 5% of it (root mean squares), though their gaps are 17% wider. Those tests were made before the hydroxyl was searched at −1. With about twice the starts its energy stayed within 0.05 eV at 17 of 24 sites, fell at six, by up to 0.3 eV (about 25% of r²SCAN's gap), and rose at one, by 0.4. A site then also starts from the whole cell's other minima, which lowered about one in eight, by a median of 0.3 eV and up to 1.2. Others may be missed by as much. In cells eight times as large, 20 forms with two electrons trapped beside one H were relaxed again too. Five of the nine whose filled level lay over r²SCAN's conduction edge or within 0.3 eV of it gave them to the band, but none of 11 deeper ones. With their electrons kept, their levels moved by 0.05 eV (root mean square; 3% of r²SCAN's gap). With the hydroxyl, 13 r²SCAN levels differed in VASP by 0.02 eV (2% of the gap), and 11 lay on average 0.57 eV over the RPA's, HSE06's 0.36 over, DD-PBE0's 0.04 under and HISS's 0.06 over (19, 12, 1 and 2% of G₀W₀'s gap). The correction for images puts its whole charge at the H, which by a model of two point charges lowers its level by about 0.02 eV.", "lab_check": "We found no measured thermodynamic level or formation energy of this defect in an amorphous film, so those and their trends with composition are unchecked. r²SCAN and HSE06 make H a shallow donor in crystalline ZnO, In₂O₃ and β-Ga₂O₃, as H or muonium is observed to be, while DD-PBE0 and HISS put its (+1/−1) level 0.3 eV under β-Ga₂O₃'s conduction edge. In dense amorphous InGaZnO₄ each method makes the lowest H⁺ stabler than the lowest H⁻ up to the conduction edge, in all eight cells, and in HSE06 no neutral atom was stable at any of 58 sites, as measured carriers and muons imply. A hydroxyl beside two trapped electrons, which was searched after that check, is stabler than the cell's lowest H⁺ at the edge in one of them in DD-PBE0 and HISS, and in none in r²SCAN or HSE06. With no bar set, H⁻'s filled level there (at the 50 or so sites where it stood out from the valence band) was on average 27% shallower in HSE06 than a measured state that grows with H but may be OH's, and 3 to 6% deeper in HISS and DD-PBE0. Five of hydrogen's harmonic wavenumbers in crystalline ZnO and In₂O₃ were 5.3% from measured ones in r²SCAN (root mean square, with the stretches' anharmonicity taken out), which just misses our bar of 5%. HSE06's gap of amorphous InGaZnO₄ is 21% under measured ones, and DD-PBE0's and HISS's are 8 to 9% over.", "cell": {"atoms": "Ga60 Zn12 O102", "side_Å": 12.8, "film's_density_g/cm³": 5.2}, "site": "cell 8, site 146, an O that was chosen at random, apart from its cell's others", "cell's_gap_eV": {"r²SCAN": 2.38, "HSE06": 3.63, "DD-PBE0": 4.95, "HISS": 4.63, "HSE06, relaxed": 3.66}, "calculated_static_permittivity_in_the_correction": 11.0, "charges": [{"charge": "+1", "starting_structures": "62, of which 13 went to another place or bonding", "hydrogen_is": "a hydroxyl", "hydrogen": [{"nearest_O_Å": 0.981, "next_O_Å": 2.06, "between_those_O_Å": 3.03, "nearest_O's_metals": "Ga at 1.84 Å (4 O), Zn at 2.08 Å (4 O)", "Bader_charge_e": 0.62}], "from_the_chosen_site_Å": 2.92, "film's_change": {"furthest_move": "Ga by 0.78 Å", "move_over_0.5_Å": "1 Ga and 1 O", "bonds_broken": "2 Ga–O", "bonds_made": "1 Zn–O"}, "atoms_within_3.5_Å_xyz": "H 0.00 0.00 0.00; O 0.36 -0.79 0.45; O -1.05 1.53 -0.89; Ga 0.73 -2.18 -0.71; Zn -1.07 -1.29 1.88; O -1.78 0.47 2.24; O 2.94 0.45 -0.13; Ga -0.39 1.40 -2.61; Ga 2.63 -0.19 1.62; Ga -2.76 0.73 -1.40; O -3.18 -0.15 0.15; O -1.72 0.03 -2.76; O 1.07 -1.84 -2.47; Zn -0.84 3.19 0.09; O 1.33 -0.28 3.06; O -0.83 -3.04 -1.24", "H's_wavenumbers_cm⁻¹": [3461, 1036, 796], "formation_energy_eV": {"r²SCAN": -0.14, "HSE06": 0.11, "DD-PBE0": 0.67, "HISS": 0.57, "HSE06, relaxed": 0.13}, "of_which_the_images'_correction_in_r²SCAN_eV": 0.14, "to_add_for_a_free_energy_eV": {"for its H, against 0.05 bar of H₂": {"100 °C": 0.45}}}, {"charge": "0", "searched_without": "any start from the hydroxyl beside trapped electrons, which with one electron may be a form too, and the lowest", "starting_structures": "2, of which 2 gave electrons to the conduction band", "no_form": "r²SCAN found none here, and the hybrids weren't tried."}, {"charge": "−1", "searched_as": "H⁻ on metal", "starting_structures": "45, of which 9 went to another place or bonding and 3 gave electrons to the conduction band", "hydrogen_is": "H on metal", "hydrogen": [{"nearest_O_Å": 2.301, "its_metals": "Ga at 1.55 Å (3 O), Zn at 2.06 Å (4 O)", "Bader_charge_e": -0.42}], "from_the_chosen_site_Å": 2.81, "film's_change": {"furthest_move": "Ga by 1.63 Å", "move_over_0.5_Å": "1 Ga", "bonds_broken": "3 Ga–O"}, "atoms_within_3.5_Å_xyz": "H 0.00 0.00 0.00; Ga -1.03 0.06 1.15; Zn 0.83 0.74 -1.73; O 2.01 -0.81 -0.78; O -0.54 -0.67 -2.30; Ga -1.68 -1.52 -1.12; O -0.90 1.78 1.67; O -0.53 -2.56 -0.06; O -2.60 -0.50 0.16; O 1.80 0.30 2.02; O -0.03 2.49 -1.31; Ga 1.22 -2.44 -0.74; O -0.94 -1.23 2.48; Ga 2.89 0.11 0.51; Zn 0.91 2.02 2.30; O 2.92 1.71 -0.40", "H's_wavenumbers_cm⁻¹": [2028, 799, 687], "highest_filled_Kohn–Sham_level_with_over_8%_on_H,_where_near_or_over_the_valence_edge_eV": {"r²SCAN": -1.93, "HSE06": -2.98, "DD-PBE0": -4.25, "HISS": -3.89, "HSE06, relaxed": -2.98}, "formation_energy_eV": {"r²SCAN": 0.97, "HSE06": 0.71, "DD-PBE0": 0.12, "HISS": 0.18, "HSE06, relaxed": 0.69}, "of_which_the_images'_correction_in_r²SCAN_eV": 0.1, "to_add_for_a_free_energy_eV": {"for its H, against 0.05 bar of H₂": {"100 °C": 0.33, "250 °C": 0.45}}}, {"charge": "−1", "searched_as": "a hydroxyl beside two trapped electrons", "starting_structures": "84, of which 9 gave electrons to the conduction band, 20 went to another place or bonding and 1 trapped their charge elsewhere in the film", "hydrogen_is": "a hydroxyl", "hydrogen": [{"nearest_O_Å": 0.97, "next_O_Å": 1.9, "between_those_O_Å": 2.52, "nearest_O's_metals": "Ga at 1.92 Å (5 O), Ga at 2.17 Å (5 O)", "Bader_charge_e": 0.59}], "trapped_electrons": {"of_the_highest_filled_level": "Ga with 3 O has 18% (and gains 0.67 e), Ga with 3 O has 15% (and gains 0.54 e)", "closest_of_those_metals": "Ga–Ga at 2.54 Å, against 3.32 in the perfect film"}, "from_the_chosen_site_Å": 3.34, "film's_change": {"furthest_move": "O by 2.25 Å", "move_over_0.5_Å": "1 O", "bonds_broken": "3 Ga–O", "bonds_made": "1 Ga–O"}, "atoms_within_3.5_Å_xyz": "H 0.00 0.00 0.00; O 0.22 -0.16 -0.93; O 0.68 -1.19 1.31; Ga 0.80 -2.13 -0.25; Ga 0.08 1.64 -1.60; O -1.47 1.69 -0.55; Zn -0.96 -1.48 2.37; O 2.95 0.22 0.39; Ga -2.74 0.50 -1.21; Ga 2.29 -0.55 2.09; O 1.08 2.91 -0.51; O -3.17 -0.30 0.47; O -1.80 0.28 2.69; O -0.80 -3.08 -0.68; O 1.34 -2.29 -2.04; O 1.29 0.97 -2.97", "H's_wavenumbers_cm⁻¹": [3633, 1106, 558], "trapped_electrons'_Kohn–Sham_level_eV": {"r²SCAN": -1.71, "HSE06": -2.57, "DD-PBE0": -3.76, "HISS": -3.32}, "formation_energy_eV": {"r²SCAN": 1.15, "HSE06": 0.91, "DD-PBE0": 0.4, "HISS": 0.63}, "of_which_the_images'_correction_in_r²SCAN_eV": 0.11, "to_add_for_a_free_energy_eV": {"for its H, against 0.05 bar of H₂": {"100 °C": 0.44}}, "relaxed_at_+1,_in_r²SCAN_at_the_lower_cutoff": {"over_the_form_given_at_+1_eV": 0.93, "film's_furthest_atom_from_its_first_place_Å": 1.39}}], "level_(+1/−1)_from_the_conduction_edge_eV": {"r²SCAN": 0.55, "HSE06": 0.3, "DD-PBE0": -0.28, "HISS": -0.2, "HSE06, relaxed": 0.28}, "that_level_with_each_form_at_−1_eV": {"searched as H⁻ on metal": {"r²SCAN": 0.55, "HSE06": 0.3, "DD-PBE0": -0.28, "HISS": -0.2, "HSE06, relaxed": 0.28}, "searched as a hydroxyl beside two trapped electrons": {"r²SCAN": 0.65, "HSE06": 0.4, "DD-PBE0": -0.13, "HISS": 0.03}}, "stable_charge_at_the_conduction_edge,_before_any_hop": {"r²SCAN": "+1", "HSE06": "+1", "DD-PBE0": "−1", "HISS": "−1", "HSE06, relaxed": "+1"}, "those_methods_agree_on_it": false, "notes": ["In the second form at −1, relaxing in HSE06 led to another structure, with a move of 1.1 Å, so that has no value."], "note_on_the_runs": "A run of rough relaxations has up to four, with the time of all and the steps of the longest.", "run_times": ["rough r²SCAN relaxations of a search, in our DFT code, 56 runs (174 to 175 atoms): 65 to 2,276 s each on 4 vCPUs (AMD EPYC, AMD EPYC 9755, Intel Xeon).", "relaxations with a learned potential, and not DFT, 2 runs (175 atoms): 6 s each on one shared H100.", "r²SCAN relaxation and single point, in our DFT code, 5 runs (174 to 175 atoms): 141 to 355 s each on 8 vCPUs (AMD EPYC, AMD EPYC 9755).", "single points in HSE06, DD-PBE0, HISS, with the search for lower states, in our DFT code, 4 runs (174 to 175 atoms): 38 to 41 s each on one H100.", "HSE06 relaxation and single point, in our DFT code, 4 runs (174 to 175 atoms): 21 to 43 s each on one H100.", "r²SCAN force constants by finite differences, in our DFT code, 3 runs (175 atoms): 356 to 772 s each on 8 vCPUs (AMD EPYC 9755).", "the molecule H₂ in each method, in our DFT code (2 atoms): 41 s on one H200.", "single points in r²SCAN, HSE06, DD-PBE0, HISS, with the search for lower states, in our DFT code (174 atoms): 127 s on one H100.", "single points in HSE06, with the search for lower states, in our DFT code (174 atoms): 49 s on one H100."]}